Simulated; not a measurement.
{"formula": "K3Ca2SbO6", "space_group": "C2/m", "property": "electric field gradients and quadrupole couplings", "method": {"name": "r²SCAN", "program": "dft", "known_error": "In our tests on 74 crystals, 83 quadrupole couplings of various elements lay typically 10% from the measured ones, and within 25% four times in five, though small ones can be far off."}, "notes": ["The gradients are for atoms at rest. Vzz is the tensor's principal value of largest size. A coupling is the size of eQVzz/h, for the isotope's tabulated quadrupole moment Q (Stone, IAEA, INDC(NDS)-0833, 2021). A site's number counts its element's sites in the structure's order.", "Spin–orbit coupling is left out, which can move the gradients at and beside Sb. In our tests it moved some heavy elements' by next to nothing, and Bi's in Bi₂Se₃ by over half.", "The remaining notes are on the crystal's structure and ground state.", "The gap in r²SCAN is typically 20 to 30% too narrow, by our tests."], "values": {"sites": {"K1": {"Vzz_1e21_V_per_m2": -6.68, "asymmetry": 0.18, "isotope": "39K", "quadrupole_coupling_size_MHz": 9.74, "highest_NQR_line_MHz": 4.9}, "K2": {"Vzz_1e21_V_per_m2": -5.27, "asymmetry": 0.13, "isotope": "39K", "quadrupole_coupling_size_MHz": 7.69, "highest_NQR_line_MHz": 3.86}, "Ca": {"Vzz_1e21_V_per_m2": 3.92, "asymmetry": 0.02, "isotope": "43Ca", "quadrupole_coupling_size_MHz": 3.86, "highest_NQR_line_MHz": 0.828}, "Sb": {"Vzz_1e21_V_per_m2": 1.93, "asymmetry": 0.1, "Vzz_axis": "at 55° to its shortest bond (to O)", "isotope": "121Sb", "quadrupole_coupling_size_MHz": 25.3, "highest_NQR_line_MHz": 7.58}, "O1": {"Vzz_1e21_V_per_m2": 8.72, "asymmetry": 0.04, "isotope": "17O", "quadrupole_coupling_size_MHz": 5.4, "highest_NQR_line_MHz": 1.62}, "O2": {"Vzz_1e21_V_per_m2": 8.69, "asymmetry": 0.04, "isotope": "17O", "quadrupole_coupling_size_MHz": 5.38, "highest_NQR_line_MHz": 1.61}}}, "structure": {"cell": {"a": 5.857, "b": 10.13, "c": 6.421, "beta": 107.82}, "sites": [["K", "2a", 0, 0, 0], ["K", "4g", 0, 0.3291, 0], ["Ca", "4h", 0, 0.1664, 0.5], ["Sb", "2d", 0, 0.5, 0.5], ["O", "4i", 0.2728, 0, 0.6854], ["O", "8j", 0.207, 0.3548, 0.6846]], "relaxed_in": "r²SCAN", "starting_structure": "a calculated one from the Alexandria database"}, "ground_state": {"method": "r²SCAN", "program": "dft", "energy_above_hull_meV_per_atom": 0, "magnetic_order": "none"}, "notes_on_the_results": {"notes": ["By Löwdin's projections, Sb's p orbital along the axis of Vzz holds 0.63 electrons, and the two across it 0.61 each on average. These counts move charge from anions to cations, so they compare only between sites with like neighbours, and to about 0.03 electron. In our tests an imbalance of under 0.2 electron followed the gradient poorly."]}, "run_times": {"this_property": ["r²SCAN single point with electric field gradients (12 atoms, 245 k-points): 33 s on 4 vCPUs (Intel Xeon).", "r²SCAN single point (12 atoms, 245 k-points): 36 s on 4 vCPUs (Intel Xeon).", "Together these used 4.6 vCPU-minutes."]}}